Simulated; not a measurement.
{"series": "Capture at the levels of La_Hf in polar orthorhombic HfO₂", "what_changes": "the charge", "about": "These values are gathered from the members' own records, and the series may have further members that aren't given here. A pair of members is compared in the methods that have both. The methods disagree on it if two put it in opposite orders, each by more than any stated margin, and it's otherwise too close to tell if one is within that margin. Signs are counted likewise. A percentage is null where the mean size is within the margin. Agreement between methods doesn't show that they're right.", "quantities": [{"quantity": "the level above the valence band, in eV", "methods_and_checks": ["DFT, in supercells of 120 to 224 sites, with the screened hybrid HSE06, r²SCAN with 1/ε∞ of exact exchange (DD-r²SCAN), the middle-range hybrid HISS and plain r²SCAN. Each has its own band edges and its own curves, along the line between the two charges' minima. A small v is a vacancy. HSE06's levels passed their lab check, missing 55 measured ones, mostly in Si, Ge and GaN, by 0.13 eV on average (10% of the gap), while HISS's and r²SCAN's failed it. HSE06's differences within a host missed by 0.14 eV, nearly their own mean size, its only three in oxides were about 0.4 eV too shallow, and no gate oxide or silicon nitride was checked."], "members": [{"member": "(+2/+1)", "note": "Its own record has further notes. It's outside the gap in r²SCAN. The search for starts, in HSE06 or r²SCAN, met a state well under its own lowest La_Hf(+2), at this charge or another, in which the host had rearranged further or another defect had formed. That state wasn't taken as a start. The search for starts, in HSE06 or r²SCAN, met a state well under its own lowest La_Hf(+1), at this charge or another, in which the host had rearranged further or another defect had formed. That state wasn't taken as a start."}, {"member": "(+1/0)", "note": "Its own record has further notes. The search for starts, in HSE06 or r²SCAN, met a state well under its own lowest La_Hf(+1), at this charge or another, in which the host had rearranged further or another defect had formed. That state wasn't taken as a start."}, {"member": "(0/-1)", "note": "Its own record has further notes.", "HSE06": 0.76, "DD-r²SCAN": 1.16, "HISS": 1.19, "r²SCAN": 0.16}]}, {"quantity": "the mean of the two charges' relaxation energies, in eV", "methods_and_checks": ["DFT, in supercells of 120 to 224 sites, with the screened hybrid HSE06, r²SCAN with 1/ε∞ of exact exchange (DD-r²SCAN), the middle-range hybrid HISS and plain r²SCAN. Each has its own band edges and its own curves, along the line between the two charges' minima. A small v is a vacancy. These missed their lab check: 20 in HSE06, mostly in GaN, were too large by 0.17 eV on average (53% of their mean), as an offset and not a factor, though changes within a host were good to 28%."], "members": [{"member": "(+2/+1)", "note": "Its own record has further notes. HSE06's, DD-r²SCAN's and r²SCAN's rest on an extended curve.", "HSE06": 1.27, "DD-r²SCAN": 1.36, "HISS": 1.38}, {"member": "(+1/0)", "note": "Its own record has further notes. HSE06's, DD-r²SCAN's and r²SCAN's rest on an extended curve.", "HSE06": 1.22, "DD-r²SCAN": 1.37, "HISS": 1.48, "r²SCAN": 0.74}, {"member": "(0/-1)", "note": "Its own record has further notes. HSE06's, DD-r²SCAN's and r²SCAN's rest on an extended curve.", "HSE06": 1.3, "DD-r²SCAN": 1.39, "HISS": 1.5}]}, {"quantity": "the classical barrier to capturing a hole, in eV, where the level is in the gap and the curves give one under 2.5", "methods_and_checks": ["DFT, in supercells of 120 to 224 sites, with the screened hybrid HSE06, r²SCAN with 1/ε∞ of exact exchange (DD-r²SCAN), the middle-range hybrid HISS and plain r²SCAN. Each has its own band edges and its own curves, along the line between the two charges' minima. A small v is a vacancy. These missed their lab check: half of 16 in HSE06 were 0.12 to 2.3 eV where the measured activation energy is under 0.09, so a high one doesn't show that the real capture is slow."], "members": [{"member": "(+2/+1)", "note": "Its own record has further notes. DD-r²SCAN's and HISS's rest on an extended curve.", "DD-r²SCAN": 0.04, "HISS": 0.06}, {"member": "(+1/0)", "note": "Its own record has further notes. HSE06's, DD-r²SCAN's and r²SCAN's rest on an extended curve.", "HSE06": 0.06, "DD-r²SCAN": 0.0, "HISS": 0.01}, {"member": "(0/-1)", "note": "Its own record has further notes. HSE06's, DD-r²SCAN's and r²SCAN's rest on an extended curve.", "DD-r²SCAN": 0.0, "HISS": 0.0}]}]}